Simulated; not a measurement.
{"material": "amorphous Zn₀.₇Y₀.₃O₀.₇N₀.₃ on 4H-SiC", "family": "amorphous insulators on GaN and silicon carbide", "design": {"channel": "4H-SiC", "host": "Zn", "guest": "Y", "share": 0.3, "nitrogen": 0.3}, "what": "one periodic stack of amorphous Zn₀.₇Y₀.₃O₀.₇N₀.₃ and 4H-SiC(0001), with two interfaces", "formula": "Y18Zn42C120H24N22O48Si120", "method": "Quenched from the melt with the learned potential PET-MAD, and partly relaxed in r²SCAN with the channel's inner planes held. The barriers use this stack's line-up, HSE06 edges for the channel, and dielectric-dependent PBE0 edges for the vibrating glass. The channel is two mirrored halves, whose backs are capped with hydrogen and face each other across a gap.", "check_against_measurements": {"summary": "Barriers for holes were compared with 18 photoemission values from three groups, mostly of simple oxides on GaN. A change of insulator within one group's values was 0.63 eV off, against 1.03 eV for predicting no change, but among the metal oxides alone it was hardly better than predicting no change. Barriers for electrons failed the same check (1.6 eV off, no better than no change), and oxynitrides, the interface's own dipole and the other properties are unchecked.", "properties": {"barrier for holes": {"bar": "missed, with an error in a change of 0.63 eV, where 0.5 was allowed and predicting no change gives 1.03", "least_change_taken_as_resolved": "0.65 eV"}}, "failed": {"barrier for electrons": "an error in a change of 1.63 eV, against a bar of 0.50 and 1.60 for predicting no change"}}, "caveats": ["The hybrid's gaps of these glasses can miss those of real films by about 2 eV either way. Silica's is 9.9 eV against a measured 8.9 (Afanas'ev and Stesmans, 2000), and MgO's barriers on GaN are 2.3 eV for holes and 0.1 for electrons, against a measured 1.2 and 2.8 (Supardan and colleagues, 2019)."], "caution": "Some of these results are doubtful; see the notes after them.", "quench_ps": 13.8, "barriers_ev": {"electrons": -1.586, "holes": 1.132}, "r2scan_gap_at_one_k_point_ev": 0.969, "largest_force_left_ev_angstrom": 0.438, "structure_from_learned_potential": {"lattice_angstrom": [[9.228, 5.328, 0.0], [-9.228, 5.328, 0.0], [0.0, 0.0, 49.654]], "sites_fractional": [["Si", 0.0011, 0.5024, 0.5517], ["Si", 0.1631, 0.8363, 0.5528], ["Si", 0.996, 0.0002, 0.5532], ["Si", 0.1607, 0.33, 0.5511], ["Si", 0.3301, 0.666, 0.5509], ["Si", 0.3323, 0.171, 0.5524], ["Si", 0.4967, 0.5002, 0.5526], ["Si", 0.6648, 0.8361, 0.5509], ["Si", 0.4922, 0.9999, 0.5532], ["Si", 0.6664, 0.3388, 0.5538], ["Si", 0.829, 0.6649, 0.5509], ["Si", 0.8313, 0.1663, 0.5511], ["C", 0.166, 0.6698, 0.5391], ["C", 0.3298, 0.0024, 0.5396], ["C", 0.163, 0.165, 0.5394], ["C", 0.3302, 0.4986, 0.5395], ["C", 0.4965, 0.8347, 0.5394], ["C", 0.5, 0.3369, 0.5398], ["C", 0.6621, 0.6664, 0.5392], ["C", 0.8322, 0.0008, 0.5389], ["C", 0.6628, 0.1677, 0.5403], ["C", 0.8328, 0.5002, 0.5392], ["C", 0.9961, 0.8342, 0.5396], ["C", 0.9971, 0.3337, 0.5388], ["Si", 0.1665, 0.6676, 0.5012], ["Si", 0.3328, 0.0004, 0.5016], ["Si", 0.1658, 0.1658, 0.5014], ["Si", 0.3331, 0.4996, 0.5012], ["Si", 0.4993, 0.834, 0.5013], ["Si", 0.5003, 0.3341, 0.5016], ["Si", 0.6656, 0.6662, 0.5012], ["Si", 0.8335, 0.0001, 0.5011], ["Si", 0.6655, 0.167, 0.5018], ["Si", 0.8331, 0.4996, 0.5013], ["Si", 0.9996, 0.8339, 0.5015], ["Si", 0.9993, 0.3334, 0.501], ["C", 0.1667, 0.5, 0.4886], ["C", 0.3333, 0.8333, 0.4886], ["C", 0.1667, 1.0, 0.4886], ["C", 0.3333, 0.3333, 0.4886], ["C", 0.5, 0.6667, 0.4886], ["C", 0.5, 0.1667, 0.4886], ["C", 0.6667, 0.5, 0.4886], ["C", 0.8333, 0.8333, 0.4886], ["C", 0.6667, 1.0, 0.4886], ["C", 0.8333, 0.3333, 0.4886], ["C", 0.0, 0.6667, 0.4886], ["C", 0.0, 0.1667, 0.4886], ["Si", 0.1667, 0.5, 0.4505], ["Si", 0.3333, 0.8333, 0.4505], ["Si", 0.1667, 1.0, 0.4505], ["Si", 0.3333, 0.3333, 0.4505], ["Si", 0.5, 0.6667, 0.4505], ["Si", 0.5, 0.1667, 0.4505], ["Si", 0.6667, 0.5, 0.4505], ["Si", 0.8333, 0.8333, 0.4505], ["Si", 0.6667, 1.0, 0.4505], ["Si", 0.8333, 0.3333, 0.4505], ["Si", 0.0, 0.6667, 0.4505], ["Si", 0.0, 0.1667, 0.4505], ["C", 0.1667, 0.6667, 0.4378], ["C", 0.3333, 0.0, 0.4378], ["C", 0.1667, 0.1667, 0.4378], ["C", 0.3333, 0.5, 0.4378], ["C", 0.5, 0.8333, 0.4378], ["C", 0.5, 0.3333, 0.4378], ["C", 0.6667, 0.6667, 0.4378], ["C", 0.8333, 0.0, 0.4378], ["C", 0.6667, 0.1667, 0.4378], ["C", 0.8333, 0.5, 0.4378], ["C", 0.0, 0.8333, 0.4378], ["C", 0.0, 0.3333, 0.4378], ["Si", 0.1667, 0.6667, 0.3998], ["Si", 0.3333, 0.0, 0.3998], ["Si", 0.1667, 0.1667, 0.3998], ["Si", 0.3333, 0.5, 0.3998], ["Si", 0.5, 0.8333, 0.3998], ["Si", 0.5, 0.3333, 0.3998], ["Si", 0.6667, 0.6667, 0.3998], ["Si", 0.8333, 0.0, 0.3998], ["Si", 0.6667, 0.1667, 0.3998], ["Si", 0.8333, 0.5, 0.3998], ["Si", 0.0, 0.8333, 0.3998], ["Si", 0.0, 0.3333, 0.3998], ["C", 1.0, 0.5, 0.3872], ["C", 0.1667, 0.8333, 0.3872], ["C", 0.0, 0.0, 0.3872], ["C", 0.1667, 0.3333, 0.3872], ["C", 0.3333, 0.6667, 0.3872], ["C", 0.3333, 0.1667, 0.3872], ["C", 0.5, 0.5, 0.3872], ["C", 0.6667, 0.8333, 0.3872], ["C", 0.5, 1.0, 0.3872], ["C", 0.6667, 0.3333, 0.3872], ["C", 0.8333, 0.6667, 0.3872], ["C", 0.8333, 0.1667, 0.3872], ["Si", 1.0, 0.5, 0.3491], ["Si", 0.1667, 0.8333, 0.3491], ["Si", 0.0, 0.0, 0.3491], ["Si", 0.1667, 0.3333, 0.3491], ["Si", 0.3333, 0.6667, 0.3491], ["Si", 0.3333, 0.1667, 0.3491], ["Si", 0.5, 0.5, 0.3491], ["Si", 0.6667, 0.8333, 0.3491], ["Si", 0.5, 1.0, 0.3491], ["Si", 0.6667, 0.3333, 0.3491], ["Si", 0.8333, 0.6667, 0.3491], ["Si", 0.8333, 0.1667, 0.3491], ["C", 0.1667, 0.6667, 0.3364], ["C", 0.3333, 0.0, 0.3364], ["C", 0.1667, 0.1667, 0.3364], ["C", 0.3333, 0.5, 0.3364], ["C", 0.5, 0.8333, 0.3364], ["C", 0.5, 0.3333, 0.3364], ["C", 0.6667, 0.6667, 0.3364], ["C", 0.8333, 0.0, 0.3364], ["C", 0.6667, 0.1667, 0.3364], ["C", 0.8333, 0.5, 0.3364], ["C", 0.0, 0.8333, 0.3364], ["C", 0.0, 0.3333, 0.3364], ["H", 0.1667, 0.6667, 0.3148], ["H", 0.3333, 0.0, 0.3148], ["H", 0.1667, 0.1667, 0.3148], ["H", 0.3333, 0.5, 0.3148], ["H", 0.5, 0.8333, 0.3148], ["H", 0.5, 0.3333, 0.3148], ["H", 0.6667, 0.6667, 0.3148], ["H", 0.8333, 0.0, 0.3148], ["H", 0.6667, 0.1667, 0.3148], ["H", 0.8333, 0.5, 0.3148], ["H", 0.0, 0.8333, 0.3148], ["H", 0.0, 0.3333, 0.3148], ["Si", 0.9995, 0.4983, 0.9996], ["Si", 0.1628, 0.831, 0.999], ["Si", 0.9978, 0.9986, 0.0001], ["Si", 0.165, 0.3292, 0.0008], ["Si", 0.3321, 0.6659, 0.9991], ["Si", 0.3311, 0.1654, 0.002], ["Si", 0.4954, 0.5, 0.9989], ["Si", 0.6661, 0.8294, 0.9999], ["Si", 0.4976, 0.9976, 0.9969], ["Si", 0.6623, 0.3367, 0.9978], ["Si", 0.8336, 0.6658, 0.9996], ["Si", 0.8309, 0.1669, 0.9987], ["C", 0.1655, 0.6657, 0.0124], ["C", 0.332, 0.9974, 0.0122], ["C", 0.163, 0.1638, 0.014], ["C", 0.3299, 0.499, 0.0129], ["C", 0.4988, 0.8322, 0.012], ["C", 0.4974, 0.3342, 0.0128], ["C", 0.6654, 0.6635, 0.0128], ["C", 0.8315, 0.9999, 0.0124], ["C", 0.6636, 0.1674, 0.0113], ["C", 0.8326, 0.4986, 0.0123], ["C", 0.9983, 0.833, 0.013], ["C", 0.9986, 0.3315, 0.0126], ["Si", 0.1666, 0.6666, 0.0502], ["Si", 0.3335, 0.9997, 0.0502], ["Si", 0.1664, 0.1661, 0.0512], ["Si", 0.333, 0.5003, 0.0505], ["Si", 0.4997, 0.8334, 0.05], ["Si", 0.4999, 0.3335, 0.0504], ["Si", 0.6664, 0.6658, 0.0504], ["Si", 0.8329, 0.0001, 0.0503], ["Si", 0.6658, 0.1668, 0.0495], ["Si", 0.833, 0.4994, 0.0502], ["Si", 0.9997, 0.8332, 0.0505], ["Si", 0.9995, 0.333, 0.0504], ["C", 0.1667, 0.5, 0.0633], ["C", 0.3333, 0.8333, 0.0633], ["C", 0.1667, 1.0, 0.0633], ["C", 0.3333, 0.3333, 0.0633], ["C", 0.5, 0.6667, 0.0633], ["C", 0.5, 0.1667, 0.0633], ["C", 0.6667, 0.5, 0.0633], ["C", 0.8333, 0.8333, 0.0633], ["C", 0.6667, 1.0, 0.0633], ["C", 0.8333, 0.3333, 0.0633], ["C", 0.0, 0.6667, 0.0633], ["C", 0.0, 0.1667, 0.0633], ["Si", 0.1667, 0.5, 0.1014], ["Si", 0.3333, 0.8333, 0.1014], ["Si", 0.1667, 1.0, 0.1014], ["Si", 0.3333, 0.3333, 0.1014], ["Si", 0.5, 0.6667, 0.1014], ["Si", 0.5, 0.1667, 0.1014], ["Si", 0.6667, 0.5, 0.1014], ["Si", 0.8333, 0.8333, 0.1014], ["Si", 0.6667, 1.0, 0.1014], ["Si", 0.8333, 0.3333, 0.1014], ["Si", 0.0, 0.6667, 0.1014], ["Si", 0.0, 0.1667, 0.1014], ["C", 0.1667, 0.6667, 0.1141], ["C", 0.3333, 0.0, 0.1141], ["C", 0.1667, 0.1667, 0.1141], ["C", 0.3333, 0.5, 0.1141], ["C", 0.5, 0.8333, 0.1141], ["C", 0.5, 0.3333, 0.1141], ["C", 0.6667, 0.6667, 0.1141], ["C", 0.8333, 0.0, 0.1141], ["C", 0.6667, 0.1667, 0.1141], ["C", 0.8333, 0.5, 0.1141], ["C", 0.0, 0.8333, 0.1141], ["C", 0.0, 0.3333, 0.1141], ["Si", 0.1667, 0.6667, 0.1521], ["Si", 0.3333, 0.0, 0.1521], ["Si", 0.1667, 0.1667, 0.1521], ["Si", 0.3333, 0.5, 0.1521], ["Si", 0.5, 0.8333, 0.1521], ["Si", 0.5, 0.3333, 0.1521], ["Si", 0.6667, 0.6667, 0.1521], ["Si", 0.8333, 0.0, 0.1521], ["Si", 0.6667, 0.1667, 0.1521], ["Si", 0.8333, 0.5, 0.1521], ["Si", 0.0, 0.8333, 0.1521], ["Si", 0.0, 0.3333, 0.1521], ["C", 1.0, 0.5, 0.1647], ["C", 0.1667, 0.8333, 0.1647], ["C", 0.0, 0.0, 0.1647], ["C", 0.1667, 0.3333, 0.1647], ["C", 0.3333, 0.6667, 0.1647], ["C", 0.3333, 0.1667, 0.1647], ["C", 0.5, 0.5, 0.1647], ["C", 0.6667, 0.8333, 0.1647], ["C", 0.5, 1.0, 0.1647], ["C", 0.6667, 0.3333, 0.1647], ["C", 0.8333, 0.6667, 0.1647], ["C", 0.8333, 0.1667, 0.1647], ["Si", 1.0, 0.5, 0.2028], ["Si", 0.1667, 0.8333, 0.2028], ["Si", 0.0, 0.0, 0.2028], ["Si", 0.1667, 0.3333, 0.2028], ["Si", 0.3333, 0.6667, 0.2028], ["Si", 0.3333, 0.1667, 0.2028], ["Si", 0.5, 0.5, 0.2028], ["Si", 0.6667, 0.8333, 0.2028], ["Si", 0.5, 1.0, 0.2028], ["Si", 0.6667, 0.3333, 0.2028], ["Si", 0.8333, 0.6667, 0.2028], ["Si", 0.8333, 0.1667, 0.2028], ["C", 0.1667, 0.6667, 0.2155], ["C", 0.3333, 0.0, 0.2155], ["C", 0.1667, 0.1667, 0.2155], ["C", 0.3333, 0.5, 0.2155], ["C", 0.5, 0.8333, 0.2155], ["C", 0.5, 0.3333, 0.2155], ["C", 0.6667, 0.6667, 0.2155], ["C", 0.8333, 0.0, 0.2155], ["C", 0.6667, 0.1667, 0.2155], ["C", 0.8333, 0.5, 0.2155], ["C", 0.0, 0.8333, 0.2155], ["C", 0.0, 0.3333, 0.2155], ["H", 0.1667, 0.6667, 0.2371], ["H", 0.3333, 0.0, 0.2371], ["H", 0.1667, 0.1667, 0.2371], ["H", 0.3333, 0.5, 0.2371], ["H", 0.5, 0.8333, 0.2371], ["H", 0.5, 0.3333, 0.2371], ["H", 0.6667, 0.6667, 0.2371], ["H", 0.8333, 0.0, 0.2371], ["H", 0.6667, 0.1667, 0.2371], ["H", 0.8333, 0.5, 0.2371], ["H", 0.0, 0.8333, 0.2371], ["H", 0.0, 0.3333, 0.2371], ["O", 0.6619, 0.7262, 0.693], ["Y", 0.8491, 0.8393, 0.938], ["Zn", 0.2302, 0.0447, 0.8368], ["N", 0.1854, 0.6746, 0.6427], ["Zn", 0.6754, 0.5308, 0.8394], ["Zn", 0.0869, 0.6861, 0.7543], ["O", 0.5083, 0.7466, 0.634], ["Zn", 0.2168, 0.1578, 0.9586], ["O", 0.2945, 0.4831, 0.7911], ["O", 0.7668, 0.6327, 0.9145], ["O", 0.9926, 0.4866, 0.7593], ["O", 0.75, 0.2703, 0.9156], ["O", 0.4693, 0.4458, 0.7379], ["O", 0.4906, 0.5013, 0.587], ["N", 0.9623, 0.0685, 0.6585], ["O", 0.6967, 0.3822, 0.6484], ["N", 0.6568, 0.3506, 0.9637], ["O", 0.6232, 0.0324, 0.6731], ["Y", 0.5223, 0.8371, 0.939], ["O", 0.9414, 0.0103, 0.7256], ["Y", 0.8966, 0.1883, 0.9253], ["Zn", 0.0981, 0.4672, 0.6523], ["O", 0.2732, 0.683, 0.7401], ["Zn", 0.5592, 0.0052, 0.8224], ["Zn", 0.6037, 0.5629, 0.89], ["Zn", 0.664, 0.1671, 0.5965], ["Y", 0.9901, 0.1825, 0.6145], ["Zn", 0.3103, 0.0088, 0.6059], ["Y", 0.108, 0.9444, 0.7137], ["N", 0.7134, 0.6915, 0.7523], ["Zn", 0.4, 0.5488, 0.6571], ["N", 0.6722, 0.3468, 0.5888], ["Zn", 0.6575, 0.5853, 0.7827], ["Zn", 0.1744, 0.4849, 0.9506], ["Y", 0.8554, 0.5142, 0.9374], ["O", 0.3683, 0.6356, 0.6886], ["Zn", 0.6799, 0.5213, 0.7338], ["Zn", 0.9906, 0.2128, 0.7254], ["Zn", 0.3572, 0.0737, 0.6747], ["N", 0.9989, 0.4831, 0.6879], ["N", 0.3593, 0.798, 0.9041], ["Zn", 0.892, 0.8621, 0.7595], ["O", 0.006, 0.4946, 0.9667], ["N", 0.5935, 0.1125, 0.7897], ["N", 0.8928, 0.9944, 0.7882], ["Y", 0.2099, 0.8771, 0.9266], ["O", 0.1752, 0.3757, 0.7287], ["O", 0.9878, 0.9998, 0.5867], ["Zn", 0.9222, 0.9091, 0.821], ["O", 0.3316, 0.6618, 0.966], ["O", 0.0094, 0.0088, 0.9672], ["Zn", 0.903, 0.4165, 0.7239], ["N", 0.7985, 0.1933, 0.7252], ["Zn", 0.1794, 0.69, 0.6046], ["O", 0.6616, 0.837, 0.5837], ["Y", 0.7832, 0.2724, 0.6708], ["O", 0.5464, 0.5137, 0.6444], ["O", 0.6734, 0.8217, 0.9676], ["Zn", 0.4531, 0.8836, 0.8725], ["O", 0.1524, 0.324, 0.584], ["Zn", 0.2937, 0.4032, 0.909], ["Zn", 0.3926, 0.889, 0.7287], ["Y", 0.7323, 0.5795, 0.6734], ["Zn", 0.6253, 0.2919, 0.8004], ["N", 0.5841, 0.4382, 0.8068], ["O", 0.844, 0.6703, 0.9671], ["Zn", 0.9369, 0.8836, 0.6544], ["Zn", 0.3757, 0.3546, 0.7973], ["O", 0.0292, 0.901, 0.9095], ["Zn", 0.0644, 0.6877, 0.6702], ["O", 0.8178, 0.6572, 0.5838], ["O", 0.0763, 0.8519, 0.7533], ["N", 0.2822, 0.147, 0.7975], ["N", 0.4591, 0.3907, 0.9057], ["Y", 0.9322, 0.7323, 0.8788], ["O", 0.0376, 0.6474, 0.9076], ["Y", 0.4065, 0.8255, 0.6633], ["Zn", 0.3625, 0.6417, 0.8122], ["Zn", 0.4984, 0.8427, 0.6022], ["O", 0.7649, 0.4544, 0.8615], ["O", 0.8317, 0.1737, 0.9661], ["O", 0.9624, 0.7702, 0.6882], ["Zn", 0.1719, 0.4787, 0.7623], ["O", 0.832, 0.1611, 0.5843], ["Zn", 0.6266, 0.1719, 0.949], ["Y", 0.4914, 0.3205, 0.6183], ["O", 0.3298, 0.6587, 0.5848], ["Y", 0.73, 0.044, 0.7638], ["O", 0.1635, 0.3124, 0.9679], ["O", 0.339, 0.184, 0.585], ["Y", 0.7624, 0.9614, 0.6945], ["N", 0.8641, 0.7081, 0.6354], ["O", 0.4236, 0.0818, 0.7379], ["O", 0.2911, 0.895, 0.6944], ["Y", 0.8609, 0.4969, 0.6146], ["O", 0.1548, 0.8275, 0.967], ["N", 0.1276, 0.4082, 0.9133], ["Zn", 0.5189, 0.3837, 0.9433], ["O", 0.7025, 0.4015, 0.7091], ["O", 0.4813, 0.4997, 0.9669], ["Y", 0.6642, 0.6879, 0.6129], ["Y", 0.6263, 0.2499, 0.8777], ["O", 0.015, 0.5106, 0.5844], ["O", 0.9115, 0.3206, 0.634], ["Zn", 0.9885, 0.8275, 0.6034], ["Zn", 0.0955, 0.0893, 0.788], ["O", 0.7506, 0.9621, 0.9195], ["Zn", 0.1778, 0.1637, 0.6566], ["O", 0.5864, 0.895, 0.7331], ["N", 0.7038, 0.6939, 0.8604], ["N", 0.457, 0.8004, 0.8333], ["Zn", 0.1927, 0.6054, 0.9014], ["O", 0.2509, 0.1611, 0.695], ["Zn", 0.3965, 0.0916, 0.7762], ["N", 0.3248, 0.1169, 0.6401], ["O", 0.6141, 0.0635, 0.8588], ["N", 0.1582, 0.8394, 0.5873], ["Zn", 0.3301, 0.1836, 0.8945], ["Zn", 0.5954, 0.7618, 0.8467], ["Zn", 0.3149, 0.3066, 0.72], ["Zn", 0.304, 0.4829, 0.6032], ["N", 0.4915, 0.9896, 0.9627], ["O", 0.3055, 0.1165, 0.9297], ["O", 0.3891, 0.1469, 0.8617], ["N", 0.0442, 0.8861, 0.8432], ["Zn", 0.6168, 0.2008, 0.7265], ["Y", 0.5039, 0.663, 0.7269], ["O", 0.2242, 0.3833, 0.6388], ["Zn", 0.1798, 0.5488, 0.7068], ["N", 0.4836, 0.9988, 0.5886]]}, "structure_after_r2scan": {"lattice_angstrom": [[9.228, 5.328, 0.0], [-9.228, 5.328, 0.0], [0.0, 0.0, 49.654]], "sites_fractional": [["Si", 0.0042, 0.5011, 0.5515], ["Si", 0.1658, 0.8337, 0.5529], ["Si", 0.9984, 0.9982, 0.5528], ["Si", 0.1627, 0.3286, 0.5507], ["Si", 0.3326, 0.6643, 0.5508], ["Si", 0.3336, 0.1686, 0.5525], ["Si", 0.4991, 0.4983, 0.5521], ["Si", 0.668, 0.8345, 0.5508], ["Si", 0.4956, 0.9978, 0.5532], ["Si", 0.6687, 0.3365, 0.5537], ["Si", 0.8319, 0.6633, 0.5506], ["Si", 0.8348, 0.1649, 0.5512], ["C", 0.1686, 0.6684, 0.5391], ["C", 0.3322, 0.0007, 0.5398], ["C", 0.1653, 0.1637, 0.5394], ["C", 0.3323, 0.4973, 0.5394], ["C", 0.4992, 0.833, 0.5394], ["C", 0.5015, 0.3344, 0.5398], ["C", 0.6648, 0.665, 0.5392], ["C", 0.8346, 0.9995, 0.5388], ["C", 0.6656, 0.166, 0.5405], ["C", 0.835, 0.4985, 0.5392], ["C", 0.9989, 0.8326, 0.5396], ["C", 0.9991, 0.3325, 0.5387], ["Si", 0.167, 0.6674, 0.5012], ["Si", 0.3331, 0.0001, 0.5017], ["Si", 0.1661, 0.1654, 0.5014], ["Si", 0.3333, 0.4993, 0.5011], ["Si", 0.4996, 0.8337, 0.5013], ["Si", 0.5006, 0.3336, 0.5016], ["Si", 0.666, 0.666, 0.5011], ["Si", 0.8339, 0.9999, 0.5011], ["Si", 0.6661, 0.1667, 0.5018], ["Si", 0.8334, 0.4992, 0.5013], ["Si", 0.0001, 0.8336, 0.5015], ["Si", 0.9995, 0.3331, 0.501], ["C", 0.1667, 0.5, 0.4886], ["C", 0.3333, 0.8333, 0.4886], ["C", 0.1667, 1.0, 0.4886], ["C", 0.3333, 0.3333, 0.4886], ["C", 0.5, 0.6667, 0.4886], ["C", 0.5, 0.1667, 0.4886], ["C", 0.6667, 0.5, 0.4886], ["C", 0.8333, 0.8333, 0.4886], ["C", 0.6667, 1.0, 0.4886], ["C", 0.8333, 0.3333, 0.4886], ["C", 0.0, 0.6667, 0.4886], ["C", 0.0, 0.1667, 0.4886], ["Si", 0.1667, 0.5, 0.4505], ["Si", 0.3333, 0.8333, 0.4505], ["Si", 0.1667, 1.0, 0.4505], ["Si", 0.3333, 0.3333, 0.4505], ["Si", 0.5, 0.6667, 0.4505], ["Si", 0.5, 0.1667, 0.4505], ["Si", 0.6667, 0.5, 0.4505], ["Si", 0.8333, 0.8333, 0.4505], ["Si", 0.6667, 1.0, 0.4505], ["Si", 0.8333, 0.3333, 0.4505], ["Si", 0.0, 0.6667, 0.4505], ["Si", 0.0, 0.1667, 0.4505], ["C", 0.1667, 0.6667, 0.4378], ["C", 0.3333, 0.0, 0.4378], ["C", 0.1667, 0.1667, 0.4378], ["C", 0.3333, 0.5, 0.4378], ["C", 0.5, 0.8333, 0.4378], ["C", 0.5, 0.3333, 0.4378], ["C", 0.6667, 0.6667, 0.4378], ["C", 0.8333, 0.0, 0.4378], ["C", 0.6667, 0.1667, 0.4378], ["C", 0.8333, 0.5, 0.4378], ["C", 0.0, 0.8333, 0.4378], ["C", 0.0, 0.3333, 0.4378], ["Si", 0.1667, 0.6667, 0.3998], ["Si", 0.3333, 0.0, 0.3998], ["Si", 0.1667, 0.1667, 0.3998], ["Si", 0.3333, 0.5, 0.3998], ["Si", 0.5, 0.8333, 0.3998], ["Si", 0.5, 0.3333, 0.3998], ["Si", 0.6667, 0.6667, 0.3998], ["Si", 0.8333, 0.0, 0.3998], ["Si", 0.6667, 0.1667, 0.3998], ["Si", 0.8333, 0.5, 0.3998], ["Si", 0.0, 0.8333, 0.3998], ["Si", 0.0, 0.3333, 0.3998], ["C", 1.0, 0.5, 0.3872], ["C", 0.1667, 0.8333, 0.3872], ["C", 0.0, 0.0, 0.3872], ["C", 0.1667, 0.3333, 0.3872], ["C", 0.3333, 0.6667, 0.3872], ["C", 0.3333, 0.1667, 0.3872], ["C", 0.5, 0.5, 0.3872], ["C", 0.6667, 0.8333, 0.3872], ["C", 0.5, 1.0, 0.3872], ["C", 0.6667, 0.3333, 0.3872], ["C", 0.8333, 0.6667, 0.3872], ["C", 0.8333, 0.1667, 0.3872], ["Si", 1.0, 0.5, 0.3491], ["Si", 0.1667, 0.8333, 0.3491], ["Si", 0.0, 0.0, 0.3491], ["Si", 0.1667, 0.3333, 0.3491], ["Si", 0.3333, 0.6667, 0.3491], ["Si", 0.3333, 0.1667, 0.3491], ["Si", 0.5, 0.5, 0.3491], ["Si", 0.6667, 0.8333, 0.3491], ["Si", 0.5, 1.0, 0.3491], ["Si", 0.6667, 0.3333, 0.3491], ["Si", 0.8333, 0.6667, 0.3491], ["Si", 0.8333, 0.1667, 0.3491], ["C", 0.1667, 0.6667, 0.3364], ["C", 0.3333, 0.0, 0.3364], ["C", 0.1667, 0.1667, 0.3364], ["C", 0.3333, 0.5, 0.3364], ["C", 0.5, 0.8333, 0.3364], ["C", 0.5, 0.3333, 0.3364], ["C", 0.6667, 0.6667, 0.3364], ["C", 0.8333, 0.0, 0.3364], ["C", 0.6667, 0.1667, 0.3364], ["C", 0.8333, 0.5, 0.3364], ["C", 0.0, 0.8333, 0.3364], ["C", 0.0, 0.3333, 0.3364], ["H", 0.1667, 0.6667, 0.3148], ["H", 0.3333, 0.0, 0.3148], ["H", 0.1667, 0.1667, 0.3148], ["H", 0.3333, 0.5, 0.3148], ["H", 0.5, 0.8333, 0.3148], ["H", 0.5, 0.3333, 0.3148], ["H", 0.6667, 0.6667, 0.3148], ["H", 0.8333, 0.0, 0.3148], ["H", 0.6667, 0.1667, 0.3148], ["H", 0.8333, 0.5, 0.3148], ["H", 0.0, 0.8333, 0.3148], ["H", 0.0, 0.3333, 0.3148], ["Si", 0.0019, 0.4999, 0.9997], ["Si", 0.1612, 0.8306, 0.9996], ["Si", 0.9988, 0.9996, 0.001], ["Si", 0.1647, 0.3331, 0.0007], ["Si", 0.3354, 0.67, 0.9993], ["Si", 0.336, 0.1665, 0.0075], ["Si", 0.4946, 0.5006, 0.9988], ["Si", 0.6695, 0.8308, 0.0002], ["Si", 0.4999, 0.9999, 0.9967], ["Si", 0.6682, 0.3401, 0.9979], ["Si", 0.834, 0.6667, 0.9997], ["Si", 0.8313, 0.1675, 0.9997], ["C", 0.1675, 0.6676, 0.0123], ["C", 0.3327, 0.9975, 0.012], ["C", 0.1675, 0.1672, 0.0131], ["C", 0.3303, 0.5008, 0.0126], ["C", 0.5022, 0.8354, 0.0117], ["C", 0.5007, 0.3359, 0.0125], ["C", 0.6651, 0.663, 0.0126], ["C", 0.8336, 0.0014, 0.0127], ["C", 0.6641, 0.1686, 0.0113], ["C", 0.8355, 0.5011, 0.0122], ["C", 0.9984, 0.834, 0.0131], ["C", 0.9991, 0.3324, 0.0128], ["Si", 0.1665, 0.6664, 0.0503], ["Si", 0.3337, 0.9988, 0.051], ["Si", 0.1665, 0.1668, 0.0518], ["Si", 0.3327, 0.5009, 0.0504], ["Si", 0.5007, 0.8341, 0.05], ["Si", 0.5012, 0.3345, 0.0512], ["Si", 0.6661, 0.6658, 0.0504], ["Si", 0.8327, 0.9997, 0.0506], ["Si", 0.6662, 0.1669, 0.0497], ["Si", 0.8339, 0.4998, 0.0502], ["Si", 0.9989, 0.8326, 0.0507], ["Si", 0.9997, 0.3337, 0.0506], ["C", 0.1667, 0.5, 0.0633], ["C", 0.3333, 0.8333, 0.0633], ["C", 0.1667, 1.0, 0.0633], ["C", 0.3333, 0.3333, 0.0633], ["C", 0.5, 0.6667, 0.0633], ["C", 0.5, 0.1667, 0.0633], ["C", 0.6667, 0.5, 0.0633], ["C", 0.8333, 0.8333, 0.0633], ["C", 0.6667, 1.0, 0.0633], ["C", 0.8333, 0.3333, 0.0633], ["C", 0.0, 0.6667, 0.0633], ["C", 0.0, 0.1667, 0.0633], ["Si", 0.1667, 0.5, 0.1014], ["Si", 0.3333, 0.8333, 0.1014], ["Si", 0.1667, 1.0, 0.1014], ["Si", 0.3333, 0.3333, 0.1014], ["Si", 0.5, 0.6667, 0.1014], ["Si", 0.5, 0.1667, 0.1014], ["Si", 0.6667, 0.5, 0.1014], ["Si", 0.8333, 0.8333, 0.1014], ["Si", 0.6667, 1.0, 0.1014], ["Si", 0.8333, 0.3333, 0.1014], ["Si", 0.0, 0.6667, 0.1014], ["Si", 0.0, 0.1667, 0.1014], ["C", 0.1667, 0.6667, 0.1141], ["C", 0.3333, 0.0, 0.1141], ["C", 0.1667, 0.1667, 0.1141], ["C", 0.3333, 0.5, 0.1141], ["C", 0.5, 0.8333, 0.1141], ["C", 0.5, 0.3333, 0.1141], ["C", 0.6667, 0.6667, 0.1141], ["C", 0.8333, 0.0, 0.1141], ["C", 0.6667, 0.1667, 0.1141], ["C", 0.8333, 0.5, 0.1141], ["C", 0.0, 0.8333, 0.1141], ["C", 0.0, 0.3333, 0.1141], ["Si", 0.1667, 0.6667, 0.1521], ["Si", 0.3333, 0.0, 0.1521], ["Si", 0.1667, 0.1667, 0.1521], ["Si", 0.3333, 0.5, 0.1521], ["Si", 0.5, 0.8333, 0.1521], ["Si", 0.5, 0.3333, 0.1521], ["Si", 0.6667, 0.6667, 0.1521], ["Si", 0.8333, 0.0, 0.1521], ["Si", 0.6667, 0.1667, 0.1521], ["Si", 0.8333, 0.5, 0.1521], ["Si", 0.0, 0.8333, 0.1521], ["Si", 0.0, 0.3333, 0.1521], ["C", 1.0, 0.5, 0.1647], ["C", 0.1667, 0.8333, 0.1647], ["C", 0.0, 0.0, 0.1647], ["C", 0.1667, 0.3333, 0.1647], ["C", 0.3333, 0.6667, 0.1647], ["C", 0.3333, 0.1667, 0.1647], ["C", 0.5, 0.5, 0.1647], ["C", 0.6667, 0.8333, 0.1647], ["C", 0.5, 1.0, 0.1647], ["C", 0.6667, 0.3333, 0.1647], ["C", 0.8333, 0.6667, 0.1647], ["C", 0.8333, 0.1667, 0.1647], ["Si", 1.0, 0.5, 0.2028], ["Si", 0.1667, 0.8333, 0.2028], ["Si", 0.0, 0.0, 0.2028], ["Si", 0.1667, 0.3333, 0.2028], ["Si", 0.3333, 0.6667, 0.2028], ["Si", 0.3333, 0.1667, 0.2028], ["Si", 0.5, 0.5, 0.2028], ["Si", 0.6667, 0.8333, 0.2028], ["Si", 0.5, 1.0, 0.2028], ["Si", 0.6667, 0.3333, 0.2028], ["Si", 0.8333, 0.6667, 0.2028], ["Si", 0.8333, 0.1667, 0.2028], ["C", 0.1667, 0.6667, 0.2155], ["C", 0.3333, 0.0, 0.2155], ["C", 0.1667, 0.1667, 0.2155], ["C", 0.3333, 0.5, 0.2155], ["C", 0.5, 0.8333, 0.2155], ["C", 0.5, 0.3333, 0.2155], ["C", 0.6667, 0.6667, 0.2155], ["C", 0.8333, 0.0, 0.2155], ["C", 0.6667, 0.1667, 0.2155], ["C", 0.8333, 0.5, 0.2155], ["C", 0.0, 0.8333, 0.2155], ["C", 0.0, 0.3333, 0.2155], ["H", 0.1667, 0.6667, 0.2371], ["H", 0.3333, 0.0, 0.2371], ["H", 0.1667, 0.1667, 0.2371], ["H", 0.3333, 0.5, 0.2371], ["H", 0.5, 0.8333, 0.2371], ["H", 0.5, 0.3333, 0.2371], ["H", 0.6667, 0.6667, 0.2371], ["H", 0.8333, 0.0, 0.2371], ["H", 0.6667, 0.1667, 0.2371], ["H", 0.8333, 0.5, 0.2371], ["H", 0.0, 0.8333, 0.2371], ["H", 0.0, 0.3333, 0.2371], ["O", 0.6981, 0.7433, 0.6904], ["Y", 0.8636, 0.8508, 0.9388], ["Zn", 0.274, 0.0427, 0.8408], ["N", 0.209, 0.669, 0.6434], ["Zn", 0.7168, 0.5415, 0.8366], ["Zn", 0.1198, 0.6665, 0.756], ["O", 0.5244, 0.7458, 0.6335], ["Zn", 0.1926, 0.1669, 0.9537], ["O", 0.339, 0.4718, 0.7924], ["O", 0.8008, 0.6629, 0.9123], ["O", 0.0353, 0.4694, 0.7607], ["O", 0.7703, 0.28, 0.9166], ["O", 0.5308, 0.4483, 0.7198], ["O", 0.4953, 0.4981, 0.5864], ["N", 0.979, 0.0637, 0.659], ["O", 0.7141, 0.3803, 0.6493], ["N", 0.6701, 0.3599, 0.9637], ["O", 0.6454, 0.0369, 0.6769], ["Y", 0.54, 0.8477, 0.9394], ["O", 0.9702, 0.9883, 0.7279], ["Y", 0.9186, 0.2047, 0.928], ["Zn", 0.1186, 0.4575, 0.6513], ["O", 0.3103, 0.668, 0.7409], ["Zn", 0.5867, 0.9902, 0.8214], ["Zn", 0.6519, 0.5525, 0.8868], ["Zn", 0.6695, 0.1641, 0.5969], ["Y", 0.0014, 0.178, 0.6137], ["Zn", 0.3172, 0.002, 0.6058], ["Y", 0.125, 0.9141, 0.7147], ["N", 0.7499, 0.6669, 0.7501], ["Zn", 0.411, 0.5409, 0.6553], ["N", 0.6748, 0.3431, 0.5889], ["Zn", 0.6936, 0.561, 0.7804], ["Zn", 0.1877, 0.5004, 0.9504], ["Y", 0.8704, 0.5288, 0.9376], ["O", 0.3994, 0.6307, 0.6881], ["Zn", 0.728, 0.5024, 0.7314], ["Zn", 0.0396, 0.1933, 0.729], ["Zn", 0.3731, 0.0559, 0.6752], ["N", 0.0363, 0.4654, 0.6889], ["N", 0.383, 0.8162, 0.905], ["Zn", 0.9225, 0.8395, 0.7617], ["O", 0.011, 0.4962, 0.9666], ["N", 0.6321, 0.0995, 0.7893], ["N", 0.9145, 0.9604, 0.791], ["Y", 0.2518, 0.9073, 0.9305], ["O", 0.2216, 0.3625, 0.7304], ["O", 0.9921, 0.9964, 0.5864], ["Zn", 0.9058, 0.8633, 0.8265], ["O", 0.3422, 0.6731, 0.9661], ["O", 0.013, 0.0161, 0.968], ["Zn", 0.9451, 0.3918, 0.725], ["N", 0.8462, 0.1746, 0.7284], ["Zn", 0.1882, 0.6894, 0.6057], ["O", 0.6678, 0.8352, 0.5836], ["Y", 0.8065, 0.2752, 0.6713], ["O", 0.5603, 0.509, 0.6435], ["O", 0.6836, 0.8249, 0.9678], ["Zn", 0.4706, 0.8822, 0.8721], ["O", 0.1558, 0.3219, 0.5836], ["Zn", 0.3165, 0.432, 0.9078], ["Zn", 0.4236, 0.8742, 0.7298], ["Y", 0.742, 0.5748, 0.6725], ["Zn", 0.6617, 0.276, 0.8007], ["N", 0.62, 0.4231, 0.8065], ["O", 0.8465, 0.6742, 0.967], ["Zn", 0.9478, 0.8755, 0.6546], ["Zn", 0.4055, 0.3326, 0.7996], ["O", 0.0723, 0.9467, 0.9126], ["Zn", 0.0862, 0.6662, 0.6723], ["O", 0.8243, 0.6544, 0.5836], ["O", 0.1114, 0.8323, 0.7552], ["N", 0.3188, 0.127, 0.8009], ["N", 0.4783, 0.4131, 0.9048], ["Y", 0.9845, 0.7798, 0.8815], ["O", 0.0679, 0.6784, 0.9102], ["Y", 0.4314, 0.8208, 0.6639], ["Zn", 0.394, 0.6291, 0.8133], ["Zn", 0.505, 0.8391, 0.6019], ["O", 0.7511, 0.4495, 0.8662], ["O", 0.8273, 0.1715, 0.967], ["O", 0.9771, 0.7427, 0.6889], ["Zn", 0.2199, 0.4711, 0.763], ["O", 0.8385, 0.1605, 0.5845], ["Zn", 0.6421, 0.1793, 0.9503], ["Y", 0.493, 0.3131, 0.6177], ["O", 0.3356, 0.6575, 0.5847], ["Y", 0.7701, 0.0251, 0.7656], ["O", 0.154, 0.3146, 0.9674], ["O", 0.3394, 0.1785, 0.5853], ["Y", 0.7988, 0.9734, 0.6956], ["N", 0.8715, 0.7033, 0.6351], ["O", 0.4633, 0.0686, 0.7391], ["O", 0.3149, 0.8801, 0.696], ["Y", 0.8666, 0.4906, 0.6139], ["O", 0.1551, 0.8315, 0.9675], ["N", 0.1429, 0.4239, 0.913], ["Zn", 0.5236, 0.3799, 0.9434], ["O", 0.7479, 0.3712, 0.7101], ["O", 0.4732, 0.4882, 0.9668], ["Y", 0.6725, 0.6833, 0.6119], ["Y", 0.6414, 0.2339, 0.8795], ["O", 0.0209, 0.5096, 0.5843], ["O", 0.9284, 0.3206, 0.6336], ["Zn", 0.9943, 0.8244, 0.6031], ["Zn", 0.1162, 0.0337, 0.7973], ["O", 0.7731, 0.9789, 0.9202], ["Zn", 0.1876, 0.1369, 0.6563], ["O", 0.619, 0.8834, 0.7351], ["N", 0.7617, 0.7196, 0.8546], ["N", 0.4747, 0.7892, 0.8345], ["Zn", 0.2139, 0.6253, 0.9026], ["O", 0.2578, 0.1286, 0.6956], ["Zn", 0.429, 0.0779, 0.7766], ["N", 0.3427, 0.1067, 0.6409], ["O", 0.6359, 0.0594, 0.8577], ["N", 0.1624, 0.8339, 0.5876], ["Zn", 0.3497, 0.2054, 0.8985], ["Zn", 0.6251, 0.7655, 0.847], ["Zn", 0.3516, 0.296, 0.7149], ["Zn", 0.3108, 0.4805, 0.6018], ["N", 0.49, 0.9938, 0.9619], ["O", 0.3394, 0.1551, 0.9369], ["O", 0.405, 0.1251, 0.8707], ["N", 0.0821, 0.8938, 0.8421], ["Zn", 0.6582, 0.1713, 0.7274], ["Y", 0.5459, 0.6582, 0.7237], ["O", 0.243, 0.3759, 0.637], ["Zn", 0.2163, 0.5339, 0.7075], ["N", 0.4895, 0.9959, 0.5888]]}, "definitions": "The barrier for holes is the channel's valence edge less the insulator's, and that for electrons is the insulator's conduction edge less the channel's. By our own rule, the glass's valence edge passes over one filled level for every 20 anions, which in oxides usually puts it 0.2 to 0.7 eV under the highest, and with nitrogen can put it further. Its conduction edge passes over up to as many empty levels that are spread over fewer than ten atoms.", "notes_on_the_results": {"known_limit": "Against 12 measured cases on GaN and SiC, ten of this method's conduction edges were within about 0.8 eV, as often high as low. MgO's was about 3 eV too low, and that of an oxide of Al and Ti 1.5 eV too high. So a change in the barrier for electrons between insulators was no better than predicting none. "}, "run_times": ["r²SCAN and HSE06 on the channel's crystal (8 atoms): 8 s on 16 vCPUs (Intel Xeon).", "melt, quench and vibrations of the glass with PET-MAD, 6 runs (126 atoms): 3,114 to 3,399 s each on 4 vCPUs (AMD EPYC).", "r²SCAN relaxation of the glass in the DFT code, 6 runs (126 atoms): 199 to 712 s each on 16 vCPUs (AMD EPYC, Intel Xeon).", "levels of the glass in the DFT code, once with HSE06 and twice with dielectric-dependent PBE0, 6 runs (126 atoms): 423 to 978 s each on 16 vCPUs (AMD EPYC, Intel Xeon).", "melt and quench of the insulator on the channel with PET-MAD, 10 runs (298 atoms): 937 to 2,145 s each on 16 vCPUs (AMD EPYC).", "r²SCAN relaxation of the stack in the DFT code, 10 runs (394 atoms): 238 to 745 s each on 16 vCPUs (AMD EPYC, Intel Xeon)."]}